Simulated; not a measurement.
{"formula": "ZrPd2Si2", "space_group": "Cmc2_1", "property": "band gap", "method": {"name": "HSE06, without phonons or spin–orbit coupling", "program": "dft", "known_error": "In our tests HSE06 closed several narrow gaps, of up to 0.3 eV, and an optical one of 0.75 eV. A zero can also be false where the real crystal has a lower symmetry."}, "caution": "The crystal's structure or ground state is in some doubt; see the notes after the results.", "values": {"band_gap_eV": 0.0}, "structure": {"cell": {"a": 3.839, "b": 11.235, "c": 7.341}, "sites": [["Zr", "4a", 0, 0.0901, 0], ["Pd", "4a", 0, 0.1843, 0.3849], ["Pd", "4a", 0, 0.3824, 0.1467], ["Si", "4a", 0, 0.2492, 0.6939], ["Si", "4a", 0, 0.4466, 0.8219]], "relaxed_in": "r²SCAN", "starting_structure": "a calculated one from the Alexandria database"}, "ground_state": {"method": "r²SCAN", "program": "dft", "energy_above_hull_meV_per_atom": 23, "band_gap_eV": 0.0, "magnetic_order": "none"}, "notes_on_the_results": {"notes": ["The remaining notes are on the crystal's structure and ground state.", "Another structure of this formula, one built by analogy with a form of ZrNi₂Si₂, in space group I4/mmm, lies 8 meV per atom below the crystal."]}, "run_times": {"this_property": ["HSE06 single point with band energies (10 atoms, 96 k-points, bands at 8 k-points): 31 s on 16 vCPUs (AMD EPYC)."]}}